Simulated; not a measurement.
{"formula": "KNaScF5", "space_group": "C2/c", "property": "relaxed structure and formation energy", "method": {"name": "r²SCAN", "program": "dft", "known_error": "On oxides and halides in our tests, it missed measured formation enthalpies by 0.07 eV per atom and volumes by 1% on average. Its competing phases and elements may have used any of our builds. Put on one zero, their energies agreed within 0.13 meV per atom in nine of ten, but about one magnetic run in fifty ended in another state."}, "notes": ["A learned potential took the relaxation's first steps, and DFT finished it. No distortion of lower symmetry was looked for, except any that an order of spins or orbitals brings, so the crystal may be unstable against one.", "The hull is built from a list of measured and predicted phases of these elements, in the same method. Most of those were relaxed by a learned potential and then loosely by DFT, which in a few left the potential's cell as it was.", "In our tests the cohesive energies of 22 transition metals missed by 0.4 eV per atom on average, and a compound carries its elements' errors in proportion.", "A label such as F1 counts that element's sites, in the structure's order.", "The formation energy is relative to bcc K, bcc Na, hcp Sc (ferromagnetic in r²SCAN, unlike the real metal; the moments lower that metal by about 40 meV per Sc atom) and F₂ molecules.", "Our list of phases has no other structure of this formula, so none was compared.", "The gap of a halide in r²SCAN is typically 25 to 35% too narrow, by our tests."], "values": {"formation_energy_eV_per_atom": -3.643, "energy_above_hull_meV_per_atom": 45, "cohesive_energy_eV_per_atom": 4.94, "band_gap_eV": 7.37, "gap_is_direct": false, "least_direct_gap_eV": 7.39, "density_g_per_cm3": 2.56, "volume_Å3_per_atom": 16.37, "magnetic_order": "none", "dimensions_of_bonding": 3, "is_polar": false, "nearest_neighbours_Å": {"Sc–F": 2.0, "Na–F": 2.15, "K–F": 2.71}, "neighbours": {"K": "9 F (7 at 2.71 to 2.92 and 2 at 3.41 Å)", "Na": "4 F at 2.15 Å [NaF₄ tetrahedron, angles 98 to 125°]", "Sc": "6 F (2 at 2.00, 2 at 2.01 and 2 at 2.05 Å) [ScF₆ octahedron, angles 86 to 94°]", "F1": "2 Sc at 2.05 Å (145° apart) and 1 K at 2.81 Å", "F2": "1 Sc at 2.01 Å, 1 Na at 2.15 Å and 2 K at 2.71 and 2.92 Å", "F3": "1 Sc at 2.00 Å, 1 Na at 2.15 Å and 2 K at 2.77 and 3.41 Å"}, "shortest_distances_of_other_pairs_Å": {"K–Na": 3.54, "K–Sc": 3.78, "Na–Sc": 3.82, "Sc–Sc": 3.91}, "lowest_mixture_of_other_formulas": [{"formula": "K2NaScF6", "space_group": "P2_1/c", "share_of_atoms": 0.625, "formation_energy_eV_per_atom": -3.582, "structure_is_from": "Alexandria"}, {"formula": "NaScF4", "space_group": "P3_1", "share_of_atoms": 0.375, "formation_energy_eV_per_atom": -3.865}], "energy_above_that_mixture_meV_per_atom": 45}, "structure": {"cell": {"a": 6.914, "b": 10.233, "c": 7.826, "beta": 108.87}, "sites": [["K", "4e", 0, 0.3339, 0.25], ["Na", "4e", 0, 0.6796, 0.25], ["Sc", "4a", 0, 0, 0], ["F", "4e", 0, 0.0597, 0.25], ["F", "8f", 0.0909, 0.1822, 0.5826], ["F", "8f", 0.2054, 0.4512, 0.9391]], "relaxed_in": "r²SCAN", "before_relaxation": {"source": "a calculated one from the Alexandria database", "space_group": "C2/c", "cell": {"a": 6.996, "b": 10.377, "c": 7.936, "beta": 108.62}, "sites": [["K", "4e", 0, 0.334, 0.25], ["Na", "4e", 0, 0.6793, 0.25], ["Sc", "4a", 0, 0, 0], ["F", "4e", 0, 0.0573, 0.25], ["F", "8f", 0.0894, 0.1821, 0.5808], ["F", "8f", 0.2066, 0.451, 0.938]]}}, "notes_on_the_results": {"notes": ["Through its 4 F, Na shares corners with 4 Sc. Through its 6 F, Sc shares corners with 4 Na and 2 Sc (Sc–F–Sc 145°). That count leaves out K.", "The K₂NaScF₆ in the mixture lies 5 meV per atom below a measured form, which is in space group Fm-3m (COD 4344485).", "No moments survive from a start with parallel spins.", "The band gap is indirect, from the zone-boundary point k = (0.5, 0.5, −0.5) to Γ. The least direct gap lies at Γ. Here k is in the reciprocal axes of the conventional cell."]}, "run_times": {"relaxation_and_ground_state": ["The learned potential PET-MAD, first guess at the structure, which DFT may not use (16 atoms): 14 s on 4 vCPUs (AMD EPYC).", "r²SCAN single point (16 atoms, 45 k-points, spin-polarised): 22 s on 4 vCPUs (Intel Xeon).", "r²SCAN single point (16 atoms, 180 k-points): 13 s on 16 vCPUs (Intel Xeon).", "r²SCAN relaxation (16 atoms, 45 k-points, 8 steps): 13 s on 16 vCPUs (Intel Xeon).", "r²SCAN single point with band energies (16 atoms, 45 k-points, bands at 84 k-points): 8 s on 16 vCPUs (Intel Xeon).", "r²SCAN single point with band energies (16 atoms, 45 k-points, bands at 34 k-points): 33 s on 4 vCPUs (Intel Xeon).", "Together these used 14 vCPU-minutes."]}}